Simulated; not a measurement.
{"formula": "ZnSn2F6", "space_group": "P2_1/c", "property": "orbital make-up of the electronic states", "method": {"name": "r²SCAN, with Löwdin's projections of the states", "program": "our DFT code", "known_error": "In our tests on 61 crystals, our DFT code and VASP agreed within 0.05 eV on a centre and 1 point on a share nine times in ten, but another choice of orbitals often changes a share by 10 to 60% of itself, and typically moves a centre by 0.1 eV, or by 0.3 for an early metal's d and 0.7 for a metal's p."}, "notes": ["Our DFT code projects the states on free atoms' orbitals, made orthogonal by Löwdin's method, and our own script averages over energy, so counts and shares are approximate.", "A shell's centre is the mean energy of the middle 80% of its filled states, over all its element's atoms, and its marks are the means around their 10% and 90% points. Its count includes its share of the bonds, so a formally empty shell has one too.", "What a shell has below the lowest energy that is counted, as in the 2s bands of N, O and F, is left out, so its count can be short.", "In our tests against measurement (in arXiv:1505.05245 and arXiv:2007.11150), r²SCAN put the d states of Zn and Cd 1.6 to 3.2 eV too high.", "Energies are from the valence-band top, and states are counted down to −12 eV, or −17 for Zn 3d and Sn 5s. A shell may have gaps between its marks, so its centre is a mean and needn't be a level. Weight in a distant band can pull a mark far out, and the centre too.", "The shares of the highest filled and the lowest empty state are means over any states that are degenerate with them. Those within 0.3 eV can differ, since a flatter band nearby can outweigh that state.", "The rest of the states lies in shells that aren't named, such as most elements' outer s, or in no orbital, as between the atoms. Most metals' empty p shells aren't projected on, so their neighbours' counts and shares take in part of that weight.", "These states are calculated without spin–orbit coupling, which would split Sn 5p.", "The remaining notes are on the crystal's structure and ground state.", "The gap of a halide in r²SCAN is typically 25 to 35% too narrow, by our tests."], "values": {"filled_shells": {"Zn 3d": {"electrons_per_atom": 10.0, "centre_eV": -4.0, "lower_mark_eV": -5.4, "upper_mark_eV": -1.8}, "Sn 5s": {"electrons_per_atom": 1.7, "centre_eV": -2.76, "lower_mark_eV": -6.9, "upper_mark_eV": -0.1}, "Sn 5p": {"electrons_per_atom": 0.8, "centre_eV": -2.81, "lower_mark_eV": -5.3, "upper_mark_eV": -0.2}, "F 2p": {"electrons_per_atom": 5.7, "centre_eV": -3.77, "lower_mark_eV": -5.8, "upper_mark_eV": -2.1}}, "shares_within_0.3_eV_of_the_valence_band_top_percent": {"Sn 5s": 54, "F 2p": 31, "Sn 5p": 13, "Zn 3d": 1, "the rest": 1}, "shares_within_0.3_eV_of_the_conduction_band_bottom_percent": {"Sn 5p": 76, "F 2p": 9, "the rest": 15}, "shares_of_the_highest_filled_state_percent": {"Sn 5s": 53, "F 2p": 32, "Sn 5p": 13, "Zn 3d": 1, "the rest": 1}, "shares_of_the_lowest_empty_state_percent": {"Sn 5p": 76, "F 2p": 9, "the rest": 15}}, "structure": {"cell": {"a": 5.561, "b": 7.785, "c": 9.165, "beta": 124.12}, "sites": [["Zn", "2a", 0, 0, 0], ["Sn", "4e", 0.2749, 0.1281, 0.7435], ["F", "4e", 0.1853, 0.11, 0.2384], ["F", "4e", 0.2889, 0.6965, 0.6062], ["F", "4e", 0.2969, 0.1322, 0.9807]], "relaxed_in": "r²SCAN", "starting_structure": "a calculated one from the Alexandria database"}, "ground_state": {"method": "r²SCAN", "program": "our DFT code", "energy_above_hull_meV_per_atom": 19, "magnetic_order": "none"}, "run_times": {"this_property": ["Our DFT code, r²SCAN single point with density of states (18 atoms, 80 k-points, 560-point k-mesh for the density of states): 34 s on 16 vCPUs (AMD EPYC)."]}}